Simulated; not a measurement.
{"formula": "Sr6Y2Al4O15", "space_group": "C2", "property": "second-order optical susceptibility", "method": {"name": "r²SCAN perturbation theory to third order, for the electrons at low frequency with the ions held", "program": "The DFT code, with our own scripts for the figures over directions", "known_error": "In our tests on 17 crystals with gaps over 1.5 eV in r²SCAN, a main entry was typically 15% from the one measured with infrared light and at worst 3 times it, in NaNO₂, and small entries were far rougher."}, "notes": ["The response has local fields but no excitons, and keeps r²SCAN's own gap, which is about 4.8 eV on its k-mesh, though a mesh can miss the band edges.", "d is half of χ⁽²⁾, in Voigt's notation with x, y and z along a, b and c. Symmetry, and Kleinman's at low frequency, gives the entries that aren't listed, and all change sign in the inverted crystal.", "A powder's d is Kurtz and Perry's root mean square over orientations, which ignores phase matching. The largest d is a size, without its sign.", "Miller's ratio is the powder's d over the cube of the mean linear susceptibility.", "The remaining notes are on the crystal's structure and ground state.", "The gap in r²SCAN is typically 20 to 30% too narrow, by our tests."], "values": {"powder_d_pm_per_V": 0.25, "largest_d_with_pump_and_harmonic_polarised_alike_pm_per_V": 0.56, "light_polarised_for_that_d": "along b", "d_pm_per_V": {"d22": -0.56, "d23": 0.21, "d16": -0.02, "d14": -0.01}, "refractive_indices_for_light_polarised": {"along b": 1.798, "at θ = 35° from z and φ = 0° from x": 1.809, "at θ = 55° from z and φ = 180° from x": 1.817}, "miller_ratio_pm_per_V": 0.021}, "structure": {"cell": {"a": 17.579, "b": 5.732, "c": 7.698, "beta": 90.75}, "sites": [["Sr", "2a", 0, 0, 0], ["Sr", "2b", 0, 0.9354, 0.5], ["Sr", "4c", 0.1591, 0.5645, 0.9672], ["Sr", "4c", 0.1733, 0.5452, 0.5043], ["Y", "4c", 0.157, 0.0405, 0.2463], ["Al", "4c", 0.013, 0.5006, 0.2267], ["Al", "4c", 0.1907, 0.0522, 0.7561], ["O", "2a", 0, 0.5041, 0], ["O", "4c", 0.0432, 0.216, 0.272], ["O", "4c", 0.0706, 0.6139, 0.6918], ["O", "4c", 0.0883, 0.7041, 0.2589], ["O", "4c", 0.1371, 0.0327, 0.9482], ["O", "4c", 0.1591, 0.0401, 0.5372], ["O", "4c", 0.2399, 0.3199, 0.7668], ["O", "4c", 0.2394, 0.3292, 0.227]], "relaxed_in": "r²SCAN", "starting_structure": "a calculated one from the Materials Project"}, "ground_state": {"method": "r²SCAN", "program": "dft", "energy_above_hull_meV_per_atom": 0, "magnetic_order": "none"}, "run_times": {"this_property": ["r²SCAN DFPT Raman tensors and χ⁽²⁾ with their ground state (27 atoms, 18 k-points, 48-point k-mesh for the density and further k-points of its own for the field's response): 3.1 min on 16 vCPUs (AMD EPYC)."]}}